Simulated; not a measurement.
{"formula": "TiW", "space_group": "Cmmm", "property": "electric field gradients and quadrupole couplings", "method": {"name": "r²SCAN", "program": "dft", "known_error": "In our tests on 74 crystals, none a known magnet or with a U, 83 quadrupole couplings lay typically 10% from the measured ones, but small ones can be far off, and in four salts with nearly degenerate d orbitals Fe's Mössbauer splittings were mostly 1.6 to 3 times too large."}, "notes": ["Spin–orbit coupling is left out, which can move the gradients at and beside W. In our tests it moved some heavy elements' by next to nothing, and Bi's in Bi₂Se₃ by over half.", "The gradients are those of the magnetic state, whose order, uneven filling of the orbitals or slight distortion can give a site a gradient or an asymmetry that the structure's symmetry forbids. An NQR line leaves out the hyperfine field of that order, which would split it."], "caution": "Some of these results are doubtful; see the notes after them.", "structure": {"cell": {"a": 4.454, "b": 15.877, "c": 4.537}, "sites": [["Ti", "2a", 0, 0, 0], ["Ti", "4i", 0, 0.1981, 0], ["Ti", "4j", 0, 0.0975, 0.5], ["W", "2c", 0.5, 0, 0.5], ["W", "4i", 0, 0.3987, 0], ["W", "4j", 0, 0.2981, 0.5]], "relaxed_in": "r²SCAN", "starting_structure": "a calculated one from the Open Quantum Materials Database"}, "values": {"sites": null}, "ground_state": {"method": "r²SCAN", "program": "dft", "energy_above_hull_meV_per_atom": 44, "magnetic_order": "antiferromagnetic"}, "notes_on_the_results": {"notes": ["The gradients are for atoms at rest. Vzz is the tensor's principal value of largest size, in 10²¹ V/m², and η its asymmetry. C_Q is the size of eQVzz/h, for ⁴⁹Ti, which has spin 7/2 and Q = +247 mb (Stone, IAEA, INDC(NDS)-0833, 2021). A site's number counts its element's sites in the structure's order. None is given as a value, since a gradient at Ti didn't settle.", "At Ti1, Vzz = −2.49 along a and η = 0.72, so ⁴⁹Ti has C_Q = 14.9 MHz and its highest NQR line at 3.01 MHz.", "The gradient at Ti2 didn't settle, since its Vzz of about +0.42 changes by 0.11 on a coarser mesh of k-points.", "At Ti3, Vzz = −2.74 along a and η = 0.94, so ⁴⁹Ti has C_Q = 16.3 MHz and its highest NQR line at 3.17 MHz.", "Vzz at other sites: W1 +15.5, W2 +16.6 (with η = 0.88, so of unsure sign), W3 +1.50. Vzz at W3 is unsure, since it changes much with the k-points.", "At another element's site that isn't called unsure, a coarser mesh of k-points may change the gradient by up to a quarter, or by 0.04 × 10²¹ V/m² where it is small.", "The remaining notes are on the crystal's structure and ground state.", "Only some starts reach its moments, and DFT often gives such a metal moments that the real one lacks, so this one's may not be real."]}, "run_times": {"this_property": ["r²SCAN single point with electric field gradients, 2 runs (20 atoms, spin-polarised): 51 s (288 k-points) and 68 s (600 k-points) on 16 vCPUs (AMD EPYC)."]}}